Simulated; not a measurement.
{"formula": "Rb2Ag2SrCl6", "space_group": "C2/m", "property": "effective masses", "method": {"name": "r²SCAN+rVV10 without spin–orbit coupling or phonons, as the bare bands' conductivity masses, averaged over each edge's carriers at 300 K", "program": "The DFT code and BoltzTraP2 26.3.1", "known_error": "In our tests against HSE06 with spin–orbit coupling, r²SCAN's mean masses were 8% off for the electrons of 12 semiconductors and 13% off for the holes of nine, which were mostly too light."}, "notes": ["A carrier's mass is the harmonic mean over directions.", "The distance to the next band is the least at one k-point, among the states within 0.1 eV of the edge.", "Coordinates of k are in the reciprocal axes of the conventional cell.", "The remaining notes are on the crystal's structure and ground state.", "r²SCAN+rVV10 puts Cu's and Ag's filled d levels too high, so such a compound's gap is typically 1 to 2 eV too narrow, and can close."], "structure": {"cell": {"a": 13.964, "b": 7.434, "c": 7.32, "beta": 118.1}, "sites": [["Rb", "4i", 0.2411, 0, 0.6865], ["Ag", "4i", 0.4253, 0, 0.2884], ["Sr", "2a", 0, 0, 0], ["Cl", "4i", 0.2271, 0, 0.1183], ["Cl", "8j", 0.0632, 0.2578, 0.3255]], "relaxed_in": "r²SCAN+rVV10", "starting_structure": "a calculated one from the Alexandria database"}, "values": {"electron_mass_mₑ": 0.49, "electron_masses_by_direction_mₑ": {"at 10° from the normal to the bc plane": 0.43, "along b": 0.49, "at 10° from c": 0.58}, "electron_density_of_states_mass_mₑ": 0.48, "effective_density_of_conduction_states_at_300_K_per_cm3": 8.4e+18, "conduction_bottom_at": "Γ", "distance_to_the_next_conduction_band_eV": 1.65, "hole_mass_mₑ": 2.5, "hole_masses_by_direction_mₑ": {"along b": 1.5, "at 15° from a": 2.2, "at 15° from the normal to the ab plane": 14}, "hole_density_of_states_mass_mₑ": 3.0, "effective_density_of_valence_states_at_300_K_per_cm3": 1.3e+20, "valence_top_at": "zone-boundary point k = (0, 0, 0.5)", "distance_to_the_next_valence_band_eV": 0.08}, "ground_state": {"method": "r²SCAN+rVV10", "program": "dft", "energy_above_hull_meV_per_atom": 76, "magnetic_order": "none"}, "run_times": {"this_property": ["r²SCAN+rVV10 single point with band energies, 5 runs (11 atoms, 30 k-points): from 12 s (bands at 50 k-points) to 25 s (bands at 320 k-points) on 16 vCPUs (Intel Xeon), summing to 86 s.", "BoltzTraP2, band interpolation and Boltzmann transport (11 atoms, 3 bands, 495 irreducible k-points): 5 s on 4 vCPUs (AMD EPYC).", "Together these used 23 vCPU-minutes."]}}